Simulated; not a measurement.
{"material": "amorphous SiO₂/largely crystalline HfO₂ with an oxide layer of Tm", "family": "dipole layers between amorphous silica and largely crystalline hafnia", "design": {"dopant": "Tm", "codopant": null, "share": 50}, "added_cations_1e14_per_cm2": {"Tm": 7.26}, "method": "Learned potentials made this structure. NEP89 quenched the two films, and PET-MAD relaxed them, and then, with every mass set to 25 u, melted the middle of the stack at 5000 K, held it at 3200 K for 4.5 ps, cooled it to 1400 K in 9 ps and then to 100 K, and relaxed it. r²SCAN in our DFT code at 500 eV (PAW, Γ point, dipole correction) then relaxed it for up to 12 steps, towards 0.12 eV/Å. Atoms tagged 0 stayed where the potentials put them, and those tagged 2 moved as one body. The undoped stacks' and crystalline oxides' values were calculated beforehand in our DFT code, with the same PAW files. A threshold shift is the vacuum step of a blank, which is the same stack with a layer of HfO₂, less this stack's. The learned potential is poor for open 4f shells, so it melted Lu in place of Tm, and only the DFT relaxation tells the two apart. There Tm is trivalent, with its 4f electrons held in the core, so their levels are left out of the gap.", "check_against_measurements": "This method missed its check: for six elements, differences between mean shifts were 0.32 V off, where 0.25 was allowed and predicting no change gives 0.44. That supports a large change's direction, and not its size. The other quantities are unchecked. No measured shift was compared for Tm.", "limits": "There is no silicon channel, gate metal or fixed charge, and the layer was put at the interface by hand. The potentials have no explicit long-range electrostatics. PET-MAD's energies favour large dipoles more than r²SCAN's do, so it probably exaggerates differences between layers. The slab's free faces can set its gap. The melt's height is fixed by an assumed volume for each oxide, which the added thickness mostly repeats.", "note": "This is one small glass. Its step scatters from glass to glass by 0.6 to 1.2 V, depending on the layer, so only the mean of many is a prediction. A state's shares are as our DFT code divides it among the atoms, and another division would give other shares.", "caution": "Some of these results are doubtful; see the notes after them.", "zero_of_the_shifts": "The blank only adds HfO₂ to HfO₂, which should shift nothing, yet its vacuum step lies 0.26 ± 0.05 V from that of the stack with no layer, for an unknown cause. So the zero of these shifts is unsure by about that much, and those from the blank were mostly more negative than the measured ones.", "threshold_shift_of_all_cells_V": {"mean": -0.266, "standard_error": 0.083, "cells": 126, "mean_from_the_stack_with_no_layer": -0.01}, "r2SCAN": {"vacuum_step_hafnia_less_silica_eV": -0.702, "slab_gap_eV": 4.277, "highest_filled_state_shares": {"O": 0.95, "Si": 0.0, "Hf": 0.05, "Tm": 0.0}, "lowest_empty_state_shares": {"O": 0.56, "Si": 0.04, "Hf": 0.3, "Tm": 0.09}, "threshold_shift_V": -1.194, "largest_force_left_eV_per_angstrom": 0.106, "dopants": {"Tm": {"effective_coordination_number": 5.6, "oxygen_bond_angstrom": 2.246, "share_of_its_oxygens_on_Si": 0.45, "share_of_its_oxygens_on_Hf": 0.55}}, "Si_O_Si_bridges": 42, "oxygens_on_one_Si": 12, "O_O_bonds": 0}, "structure_from_the_learned_potentials": {"cell_angstrom": [10.5, 10.5, 29.0], "elements": "O O O O Si Si O Si Si Si Si O O Si O O O O Si O O O Si O O O Si Si O Si Si Si Si O O O O Si O O O Si O Si O O O O Si O O O O O O Si Si O Si O O O O O Si O O O O Si O O Hf O O O O O O O O O O O O O O Hf O Hf O Hf O O Hf O O O O O Hf Hf O Hf O O O O O Hf O Hf Hf Hf O Hf O Hf O Hf O O O O O O Hf Hf Hf O Hf O O O Hf Hf Hf O O O O Hf Hf O O Tm O O O Tm O O O Tm Tm O O O Tm Tm Tm O Tm O", "tags": "11100110101111110100100100100100010101110111101110000011010011101010010111211112112221122211221212112121222222211222121212121112221211212112111211111111111111111111", "positions_angstrom": [[1.702, 4.407, 11.122], [3.53, 4.643, 17.539], [2.989, 5.911, 12.845], [1.158, 9.436, 7.218], [10.282, 9.322, 8.024], [5.17, 2.944, 13.213], [2.273, 0.071, 13.148], [3.871, 9.848, 6.532], [2.387, 4.44, 12.597], [7.702, 5.45, 6.483], [3.862, 0.18, 9.48], [4.795, 6.745, 11.217], [1.082, 6.77, 10.05], [7.917, 6.691, 11.528], [1.007, 2.698, 16.206], [1.355, 3.969, 13.715], [6.388, 6.367, 6.284], [1.096, 8.842, 11.697], [8.786, 3.986, 8.876], [4.925, 8.612, 6.362], [10.251, 4.559, 9.291], [4.45, 1.598, 8.853], [5.206, 7.167, 7.045], [8.113, 0.35, 15.626], [5.641, 7.363, 8.61], [8.546, 9.056, 5.444], [4.248, 6.909, 12.761], [4.771, 2.083, 7.34], [7.656, 3.997, 5.749], [1.165, 5.165, 9.794], [1.164, 9.407, 5.606], [3.706, 4.853, 7.94], [9.131, 0.048, 5.847], [4.815, 4.986, 9.174], [3.899, 6.18, 7.005], [8.082, 3.55, 10.251], [9.299, 10.493, 7.477], [7.8, 3.664, 11.834], [8.689, 8.305, 14.825], [5.144, 6.795, 14.097], [9.624, 7.906, 7.563], [7.953, 9.73, 14.525], [3.825, 8.537, 12.793], [9.538, 1.181, 12.917], [4.976, 10.097, 10.472], [0.422, 7.996, 5.198], [2.463, 0.338, 10.409], [7.089, 6.163, 10.268], [5.536, 6.299, 9.83], [3.931, 3.467, 7.108], [6.352, 2.299, 7.208], [4.395, 0.877, 6.297], [0.125, 0.099, 5.14], [2.744, 9.601, 5.347], [9.373, 7.29, 11.201], [1.496, 10.428, 11.65], [9.46, 7.758, 5.928], [7.128, 7.748, 12.437], [7.792, 2.586, 6.554], [8.871, 6.288, 5.708], [5.265, 1.321, 13.465], [8.748, 2.581, 12.58], [6.232, 3.335, 12.033], [8.246, 1.367, 5.565], [2.75, 9.155, 13.965], [8.867, 2.793, 7.766], [0.153, 0.852, 11.734], [2.251, 5.004, 8.639], [7.91, 5.144, 8.089], [0.215, 7.987, 10.642], [3.472, 9.816, 8.12], [10.384, 9.205, 9.61], [9.864, 4.542, 19.768], [6.45, 4.243, 18.254], [1.51, 9.541, 23.857], [6.344, 6.069, 16.308], [5.856, 9.523, 17.015], [8.06, 5.242, 12.416], [8.549, 0.532, 18.2], [6.752, 6.042, 23.86], [3.072, 9.515, 20.13], [3.263, 7.881, 17.872], [1.824, 7.79, 22.04], [9.567, 9.545, 23.807], [9.564, 6.05, 23.814], [3.358, 0.488, 17.956], [6.185, 2.304, 16.61], [5.605, 0.793, 23.428], [4.354, 4.3, 21.847], [8.196, 6.046, 22.338], [5.622, 9.444, 20.037], [1.984, 5.978, 18.399], [4.354, 0.793, 21.842], [7.08, 4.295, 22.044], [4.297, 7.868, 19.747], [7.079, 0.794, 22.044], [3.173, 6.232, 20.089], [4.31, 6.053, 23.805], [0.51, 6.149, 20.026], [3.718, 2.422, 15.872], [5.608, 4.294, 23.431], [4.365, 0.702, 19.738], [7.078, 7.794, 22.046], [7.324, 6.085, 18.17], [1.827, 0.793, 22.04], [9.606, 0.794, 21.854], [9.566, 2.544, 23.808], [6.753, 9.544, 23.86], [1.825, 4.296, 22.034], [2.942, 9.542, 22.324], [4.311, 9.545, 23.797], [9.786, 0.657, 19.777], [1.766, 9.625, 18.216], [0.362, 0.792, 23.435], [9.606, 4.296, 21.855], [5.604, 7.794, 23.432], [0.752, 1.108, 18.479], [0.362, 4.293, 23.435], [8.388, 7.949, 18.148], [0.36, 7.791, 23.438], [0.448, 9.488, 19.824], [1.508, 6.039, 23.858], [8.46, 9.517, 20.25], [1.509, 2.546, 23.851], [9.186, 5.212, 17.948], [0.961, 4.104, 18.575], [7.03, 9.547, 18.638], [2.945, 6.044, 22.326], [8.194, 9.544, 22.336], [4.312, 2.545, 23.796], [7.455, 2.468, 18.158], [6.753, 2.544, 23.855], [5.841, 7.36, 18.579], [8.804, 2.637, 19.952], [8.196, 2.544, 22.334], [9.81, 7.794, 19.669], [2.944, 2.546, 22.322], [8.338, 6.039, 20.151], [6.196, 1.133, 19.016], [9.607, 7.791, 21.854], [0.716, 7.701, 18.1], [5.108, 3.981, 16.433], [10.276, 4.411, 16.36], [4.354, 7.792, 21.844], [1.202, 5.825, 16.468], [2.436, 2.593, 17.939], [8.949, 2.885, 16.888], [9.267, 5.681, 15.22], [6.345, 9.464, 14.394], [7.433, 6.478, 14.43], [0.73, 9.742, 16.512], [10.42, 1.303, 14.252], [8.397, 10.458, 13.037], [9.978, 1.025, 16.418], [4.822, 7.855, 16.305], [3.704, 9.575, 15.205], [5.536, 3.947, 14.437], [1.643, 8.114, 14.387], [2.031, 2.155, 14.459], [0.168, 7.67, 15.818], [5.266, 0.629, 15.662], [3.588, 3.258, 12.749], [5.787, 9.747, 12.341], [3.214, 2.313, 20.046]]}, "structure_after_r2SCAN": {"cell_angstrom": [10.5, 10.5, 29.0], "elements": "O O O O Si Si O Si Si Si Si O O Si O O O O Si O O O Si O O O Si Si O Si Si Si Si O O O O Si O O O Si O Si O O O O Si O O O O O O Si Si O Si O O O O O Si O O O O Si O O Hf O O O O O O O O O O O O O O Hf O Hf O Hf O O Hf O O O O O Hf Hf O Hf O O O O O Hf O Hf Hf Hf O Hf O Hf O Hf O O O O O O Hf Hf Hf O Hf O O O Hf Hf Hf O O O O Hf Hf O O Tm O O O Tm O O O Tm Tm O O O Tm Tm Tm O Tm O", "tags": "11100110101111110100100100100100010101110111101110000011010011101010010111211112112221122211221212112121222222211222121212121112221211212112111211111111111111111111", "positions_angstrom": [[1.669, 4.406, 11.098], [3.538, 4.666, 17.451], [2.99, 5.912, 12.79], [1.158, 9.436, 7.218], [10.282, 9.322, 8.024], [5.168, 2.952, 13.142], [2.284, 0.076, 13.092], [3.871, 9.848, 6.532], [2.388, 4.438, 12.552], [7.702, 5.45, 6.483], [3.854, 0.186, 9.468], [4.809, 6.75, 11.188], [1.1, 6.787, 10.007], [7.943, 6.658, 11.486], [1.007, 2.698, 16.132], [1.374, 3.957, 13.676], [6.388, 6.367, 6.284], [1.102, 8.843, 11.673], [8.786, 3.986, 8.876], [4.925, 8.612, 6.362], [10.242, 4.58, 9.272], [4.45, 1.598, 8.853], [5.206, 7.167, 7.045], [8.082, 0.399, 15.534], [5.641, 7.363, 8.61], [8.546, 9.056, 5.444], [4.242, 6.918, 12.721], [4.771, 2.083, 7.34], [7.656, 3.997, 5.749], [1.157, 5.178, 9.778], [1.164, 9.407, 5.606], [3.706, 4.853, 7.94], [9.131, 0.048, 5.847], [4.827, 4.977, 9.157], [3.899, 6.18, 7.005], [8.093, 3.525, 10.235], [9.299, 10.493, 7.477], [7.807, 3.651, 11.813], [8.719, 8.337, 14.778], [5.14, 6.806, 14.048], [9.624, 7.906, 7.563], [7.964, 9.742, 14.469], [3.832, 8.546, 12.727], [9.546, 1.165, 12.864], [4.964, 10.089, 10.446], [0.422, 7.996, 5.198], [2.454, 0.348, 10.373], [7.097, 6.133, 10.242], [5.546, 6.287, 9.815], [3.931, 3.467, 7.108], [6.352, 2.299, 7.208], [4.395, 0.877, 6.297], [0.125, 0.099, 5.14], [2.744, 9.601, 5.347], [9.399, 7.253, 11.166], [1.495, 10.429, 11.611], [9.46, 7.758, 5.928], [7.162, 7.726, 12.384], [7.792, 2.586, 6.554], [8.871, 6.288, 5.708], [5.282, 1.334, 13.403], [8.739, 2.557, 12.555], [6.233, 3.347, 11.969], [8.246, 1.367, 5.565], [2.781, 9.167, 13.905], [8.867, 2.793, 7.766], [0.149, 0.849, 11.671], [2.251, 5.004, 8.639], [7.91, 5.144, 8.089], [0.227, 7.983, 10.621], [3.472, 9.816, 8.12], [10.368, 9.206, 9.606], [9.868, 4.557, 19.681], [6.461, 4.269, 18.179], [1.507, 9.554, 23.766], [6.359, 6.094, 16.237], [5.874, 9.533, 16.938], [8.091, 5.221, 12.38], [8.55, 0.548, 18.108], [6.749, 6.056, 23.768], [3.066, 9.533, 20.046], [3.262, 7.921, 17.798], [1.821, 7.804, 21.949], [9.565, 9.559, 23.716], [9.561, 6.064, 23.723], [3.369, 0.499, 17.873], [6.213, 2.348, 16.521], [5.602, 0.807, 23.337], [4.352, 4.314, 21.756], [8.194, 6.06, 22.246], [5.616, 9.465, 19.944], [1.983, 5.983, 18.335], [4.352, 0.807, 21.751], [7.077, 4.309, 21.953], [4.296, 7.886, 19.664], [7.076, 0.808, 21.952], [3.176, 6.25, 20.001], [4.308, 6.066, 23.714], [0.509, 6.158, 19.949], [3.734, 2.43, 15.824], [5.606, 4.308, 23.34], [4.364, 0.714, 19.653], [7.076, 7.808, 21.955], [7.334, 6.108, 18.101], [1.825, 0.807, 21.949], [9.604, 0.808, 21.762], [9.563, 2.558, 23.717], [6.75, 9.558, 23.768], [1.822, 4.31, 21.943], [2.94, 9.556, 22.232], [4.308, 9.559, 23.706], [9.781, 0.674, 19.691], [1.772, 9.639, 18.151], [0.359, 0.806, 23.344], [9.603, 4.31, 21.764], [5.601, 7.807, 23.341], [0.752, 1.126, 18.404], [0.36, 4.307, 23.344], [8.392, 7.97, 18.063], [0.357, 7.805, 23.347], [0.438, 9.503, 19.74], [1.506, 6.053, 23.767], [8.456, 9.538, 20.161], [1.506, 2.56, 23.76], [9.202, 5.245, 17.865], [0.963, 4.111, 18.496], [7.036, 9.579, 18.562], [2.942, 6.058, 22.235], [8.192, 9.558, 22.245], [4.309, 2.559, 23.705], [7.455, 2.499, 18.081], [6.75, 2.558, 23.764], [5.832, 7.353, 18.507], [8.803, 2.652, 19.867], [8.194, 2.558, 22.243], [9.812, 7.806, 19.587], [2.941, 2.559, 22.23], [8.341, 6.053, 20.061], [6.194, 1.154, 18.927], [9.604, 7.805, 21.762], [0.727, 7.714, 18.037], [5.12, 4.011, 16.36], [10.285, 4.425, 16.281], [4.351, 7.806, 21.753], [1.202, 5.841, 16.4], [2.441, 2.599, 17.853], [8.954, 2.911, 16.814], [9.272, 5.696, 15.143], [6.364, 9.431, 14.33], [7.452, 6.515, 14.384], [0.742, 9.754, 16.445], [10.435, 1.273, 14.188], [8.407, 10.438, 12.966], [9.976, 1.039, 16.359], [4.831, 7.863, 16.248], [3.728, 9.605, 15.136], [5.517, 3.963, 14.362], [1.68, 8.124, 14.332], [2.058, 2.137, 14.407], [0.187, 7.689, 15.77], [5.304, 0.649, 15.596], [3.595, 3.261, 12.661], [5.877, 9.725, 12.269], [3.212, 2.322, 19.956]]}, "notes_on_the_results": {"known_limit": "Where our DFT code holds a lanthanide's 4f shell in the core, it uses pslibrary's PAW files with an added f projector. That projector was set by agreement with VASP, so a repeat in VASP isn't wholly independent. "}, "run_times": ["melt and quench of 2 cells with the learned potential PET-MAD, 64 runs (164 atoms): 2,026 to 4,630 s each on 4 vCPUs (AMD EPYC, Intel Xeon).", "r²SCAN relaxation in our DFT code, 127 runs (164 atoms): 117 to 1,345 s each on 16 vCPUs (AMD EPYC, Intel Xeon).", "HSE06 single point in our DFT code, 4 runs (164 atoms): 503 to 930 s each on 16 vCPUs (AMD EPYC, Intel Xeon)."]}